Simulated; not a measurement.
{"formula": "Ba2Sn", "space_group": "Pnma", "property": "point defect", "of": {"defect": "N on Sn's site"}, "method": {"name": "HSE06 supercell at one k-point, with the atoms held where r²SCAN left them after a search in PBEsol, and corrected for its size", "program": "VASP 6.6.1, with our DFT code for the band gap and the permittivities, and pydefect 0.10.1 for the correction"}, "notes": ["VASP then ran HSE06 on three of the defect's structures and on the perfect cell, with the atoms held. Those are the states that were stable in r²SCAN or might become so, and the hybrid hasn't tested any other charge. The valence-band top is the perfect cell's highest level, moved by r²SCAN's step from its k-point to the true top, and the gap of 0.4 eV is HSE06's by our DFT code. These values leave out spin–orbit coupling, which hardly changes the ground state's gap."], "caution": "Some of these results are doubtful; see the notes after them.", "structure": {"cell": {"a": 8.816, "b": 5.672, "c": 10.656}, "sites": [["Ba", "4c", 0.0202, 0.25, 0.178], ["Ba", "4c", 0.1533, 0.25, 0.5795], ["Sn", "4c", 0.2491, 0.25, 0.8975]], "relaxed_in": "r²SCAN", "starting_structure": "a calculated one from the Materials Project"}, "values": {"host_band_gap_eV": 0.36, "stable_charges": [1, 0], "transition_levels": [{"charges": "+1/0", "above_valence_band_eV": 0.21, "below_conduction_band_eV": 0.15}]}, "ground_state": {"method": "r²SCAN", "program": "our DFT code", "energy_above_hull_meV_per_atom": 0, "magnetic_order": "none"}, "notes_on_the_results": {"notes": ["Charges from +1 to −1 were calculated, in a supercell of 48 atoms whose images lie 13.8 Å apart. There, at one mean-value k-point, away from Γ, VASP relaxed eleven defect structures with PBEsol, and then, with r²SCAN, the best at each charge that the defect held. A relaxation stops, often at its first step in the second functional, once it is predicted to gain under 4 meV more in the first or 8 meV in the second, and that gain is counted. One that runs out of steps may have up to 50 meV left. The size correction (after Kumagai and Oba) uses a static permittivity of 23 to 30 by axis, from our DFT code's perturbation theory with r²SCAN. That functional gives this crystal a direct gap of only 0.25 eV, so the permittivity is a rough one, from a coarse k-mesh that avoids the points of high symmetry.", "As the Fermi level rises through the gap, the defect's charge goes from +1 to 0. (+1/0) lies 0.21 eV above the valence-band top and 0.15 eV below the conduction-band bottom. No negative state was found to be stable in the gap (though the crossing (0/−1) lies only 0.24 eV inside the conduction band).", "Counting from the valence-band top, the study from r²SCAN's energies, in the same gap, has (+1/0) at 0.23 eV.", "At a charge of +1, it has 5 Ba at 2.63 to 2.73 Å, where Sn had 9 Ba at 3.49 to 4.20 Å (of which 5 Ba are now 5.59 to 5.70 Å away), and lies 2.3 Å off the site. At a charge of 0, with one unpaired electron and 41% of the atoms' spin on one N and one Ba, it has 5 Ba at 2.57 to 2.71 Å, where Sn had 9 Ba at 3.49 to 4.20 Å (of which 5 Ba are now 5.59 to 5.82 Å away), and lies 2.4 Å off the site.", "At a charge of +1 and 0 it has moved so far that it is really an interstitial beside a vacancy. Only the nearest neighbours are listed, so longer bonds may be left out.", "The remaining notes are on the crystal's structure and ground state.", "In r²SCAN, a gap as narrow as this crystal's is often half the real one, or less."], "on_the_method": {"known_error": "Twenty donors' levels were 0.13 eV from measured ones on average, but the eight deeper than 0.1 eV were 0.3 off and the worst 1.2."}}, "run_times": {"this_property": ["Our DFT code, r²SCAN single point, 2 runs (12 atoms): 11 s (24 k-points) and 22 s (90 k-points) on 4 vCPUs (AMD EPYC).", "Our DFT code, HSE06 single point with band energies, 2 runs (12 atoms, 45 k-points): 2.4 min (bands at 3 k-points) and 3.1 min (bands at 7 k-points) on 32 vCPUs (AMD EPYC).", "Our DFT code, r²SCAN single point with band energies (12 atoms, 54 k-points, bands at 4 k-points): 16 s on 4 vCPUs (AMD EPYC).", "Our DFT code, r²SCAN DFPT permittivity and Born charges with their ground state (12 atoms, 16 k-points): 3.3 min on 16 vCPUs (AMD EPYC).", "Our DFT code, r²SCAN DFPT Γ-point phonons with their ground state (12 atoms, 16 k-points): 5.2 min on 16 vCPUs (AMD EPYC).", "pydefect, finite-size charge corrections, 12 runs: 2 s each on 4 vCPUs (Intel Xeon), summing to 24 s.", "Its runs, timed or not, include those on the perfect crystal, and the semilocal search for the defect's structures."]}}